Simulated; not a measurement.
{"formula": "BiGa2S4", "space_group": "P4/nnc", "property": "surface energy and band edges", "of": {"face": "(1 0 1)", "terminations": ["S, with Ga at 0.23 Å, S at 0.46 Å, S at 1.62 Å, Ga at 1.84 Å, S at 2.07 Å and Bi at 2.61 Å beneath it as cut", "S, with Ga at 0.22 Å, S at 0.45 Å and Bi at 0.99 Å beneath it as cut"]}, "method": {"name": "r²SCAN on a slab", "program": "dft"}, "notes": ["The cut breaks 3.7 Ga–S (2.29 Å) and 1.8 Bi–S (2.85 Å) bonds per nm², for the two new faces together.", "The slab's two sides differ, so its energy and stress are their means, and any pair of numbers is in the order of the terminations.", "The slab is bare and stoichiometric. A learned potential (PET-OMat) chose its cut.", "The values leave out spin–orbit coupling.", "The remaining notes are on the crystal's structure and ground state.", "Without spin–orbit coupling, the gap in r²SCAN of a compound of Pb, Bi or Po can be far wider than the real one, as it is in PbTe and Bi₂Te₃.", "With spin–orbit coupling a gap in r²SCAN is usually too narrow, so it needn't be nearer the real one than the gap without."], "caution": "Some of these results are doubtful; see the notes after them.", "values": {"mean_surface_energy_J_per_m2": null, "ionisation_energy_eV": null, "electron_affinity_eV": null}, "structure": {"origin_choice": 2, "cell": {"a": 7.594, "c": 12.113}, "sites": [["Bi", "4e", 0.25, 0.25, 0.1201], ["Ga", "4c", 0.25, 0.75, 0.75], ["Ga", "4d", 0.25, 0.75, 0], ["S", "16k", 0.0891, 0.5903, 0.6252]], "relaxed_in": "r²SCAN", "starting_structure": "a calculated one from the Materials Project", "slab": {"atoms": 84, "thickness_A": 19.3, "surface_cell": {"a": 7.59, "b": 14.3, "gamma": 90.0}}}, "ground_state": {"method": "r²SCAN", "program": "dft", "energy_above_hull_meV_per_atom": 0, "magnetic_order": "none"}, "notes_on_the_results": {"notes": ["As cut, the slab has an electric field inside, from a polar cut or from charge that passes between its sides, and it wasn't relaxed. Another termination of this face needn't have one. Such a field tilts a slab's levels, and makes its energy depend on its thickness. So its figures are unreliable, and none is given as a value."], "on_the_method": {"known_error": "None applies, since it gives no value."}}, "run_times": {"this_property": ["The learned potential PET-OMat, first guess at the structure, which DFT may not use (28 atoms): 9 s on 4 vCPUs (AMD EPYC).", "The learned potential PET-OMat, screening and relaxations of candidate slabs, 4 runs: from 77 s (at most 128 atoms, 1 face) to 9.9 min (at most 128 atoms, 13 faces) on 16 vCPUs (AMD EPYC), summing to 22 min.", "r²SCAN relaxation in a fixed cell, 6 runs (cell with vacuum): from 29 s (56 atoms, 6 k-points, 6 steps) to 1.8 min (84 atoms, 6 k-points, 7 steps) on 16 vCPUs (AMD EPYC), summing to 5.6 min.", "r²SCAN single point, 11 runs: from 14 s (56 atoms, 2 k-points, cell with vacuum) to 3.2 min (84 atoms, 32 k-points, cell with vacuum) on 16 vCPUs (AMD EPYC), summing to 9.0 min.", "r²SCAN single point, 4 runs: from 24 s (28 atoms, 24 k-points) to 27 s (28 atoms, 20 k-points) on 4 vCPUs (AMD EPYC), summing to 1.7 min.", "r²SCAN single point with band energies, 3 runs (84 atoms, cell with vacuum): from 79 s (4 k-points, bands at 14 k-points) to 1.8 min (6 k-points, bands at 17 k-points) on 16 vCPUs (AMD EPYC), summing to 4.6 min.", "r²SCAN single point with band energies (28 atoms, 18 k-points, bands at 1 k-point): 16 s on 4 vCPUs (AMD EPYC).", "HSE06 single point with band energies (28 atoms, 18 k-points, bands at 4 k-points): 35 s on 32 vCPUs (AMD EPYC).", "HSE06 single point, 3 runs (56 atoms, 2 k-points, cell with vacuum): 59 to 87 s each on 16 vCPUs (AMD EPYC), summing to 3.7 min.", "Together these used 12 vCPU-hours.", "These runs were for 4 cuts of its faces together."]}}